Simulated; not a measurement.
{"formula": "YPd2Zn9", "space_group": "I4_1/amd", "property": "optical response and colour of a metal", "method": {"name": "r²SCAN", "program": "dft", "known_error": "In our tests on 21 metals, its reflectance near 633 nm missed the measured one by 4 percentage points in the median, but by 19 to 28 in copper, TiN and AuAl₂, and in an earlier test by 38 in VN."}, "notes": ["The spectrum is that of independent particles, without local fields or spin–orbit coupling. The free electrons' damping isn't calculated, but taken as 0.1 eV. The transitions between bands are smeared by 0.1 eV, and their lifetimes, which would smooth peaks and dips, are left out.", "A reflectance is a flat surface's at normal incidence, and the colour is that of its mirror reflection in daylight. They and ε are means over polarisations. The film is free-standing and has that mean ε, and the sunlight is AM1.5G. The sphere is far smaller than the wavelength, and a value for a range is a mean over photon energy. The dip is the lowest clear local minimum from 390 to 750 nm, and its place is only rough.", "The lowest plasmon is taken as the first energy at which ε₁ rises through zero with an ε₂ under 2, or under 5 if that zero is sharp. The strongest peak of energy loss can lie far higher. Over 8 eV ε₁ often grazes zero, so the plasmon can be many eV wide, and another zero could have counted. Its energy hasn't been tested against measurement."], "structure": {"origin_choice": 2, "cell": {"a": 10.42, "c": 6.845}, "sites": [["Y", "4a", 0, 0.75, 0.125], ["Pd", "8d", 0, 0, 0.5], ["Zn", "4b", 0, 0.25, 0.375], ["Zn", "32i", 0.1209, 0.0429, 0.1757]], "relaxed_in": "r²SCAN", "starting_structure": "a calculated one from the Alexandria database"}, "values": {"unscreened_plasma_energy_of_free_electrons_eV": 3.64, "least_unscreened_plasma_energy_over_polarisations_eV": 3.41, "polarisation_of_plasmon_and_onset": "none, as they are those of the mean ε", "lowest_plasmon_eV": 12.45, "interband_onset_eV": null, "reflectance_percent": {"450 nm": 53, "550 nm": 59, "633 nm": 66, "650 nm": 66}, "permittivity_at_633_nm": {"ε1": -9.5, "ε2": 20}, "dip_in_reflectance": {"wavelength_nm": 460, "reflectance_percent": 53}, "interband_ε2": {"0.5 eV": 163, "0.75 eV": 66, "1 eV": 40, "1.25 eV": 26, "1.5 eV": 26, "2 eV": 19, "3 eV": 16, "5 eV": 4.9}, "plasmonic_quality_−ε1/ε2_at_633_nm": 0.48, "colour_CIELAB": {"L*": 82, "a*": 4, "b*": 5, "C*": 7}, "sunlight_absorbed_by_an_opaque_piece_percent": 32, "daylight_through_a_10_nm_film_percent": 26, "width_of_hyperbolic_range_eV": 0.0, "absorption_of_a_small_sphere_in_water_um2_per_um3": {"400 to 700 nm": 16, "700 to 1350 nm": 4.1}, "mean_interband_ε2_from_800_to_2500_nm": 53}, "ground_state": {"method": "r²SCAN", "program": "dft", "energy_above_hull_meV_per_atom": 18, "magnetic_order": "none"}, "notes_on_the_results": {"notes": ["The free electrons' plasma energy is 3.64 eV (3.8 across c and 3.4 along c). With the transitions between bands, the lowest plasmon lies at 12.45 eV, where the mean ε₁ rises through zero and ε₂, with the free electrons' part, is 1.1.", "The mean ε₂ of the transitions between bands is already over 1 at 0.3 eV, the lowest energy that is looked at, so no onset is given. A clear window, in which it stays under 1 just above the plasmon, is looked for only where the plasmon lies under 5 eV.", "The absorption of a small sphere of it in water has no strong, clear peak between 0.5 and 5 eV, but rises to 107 μm² per μm³ by 5 eV. The sphere's plasmon needs ε₁ near −3.5 and a small ε₂."]}, "run_times": {"this_property": ["r²SCAN single point with independent-particle optics (24 atoms, 180 k-points, 90-point k-mesh for the optics, 300 bands, k·p interpolation between the k-points): 2.3 min on 16 vCPUs (Intel Xeon)."]}}